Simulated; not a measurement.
{"formula": "LaMg2Cu2", "space_group": "I4/mmm", "property": "optical response and colour of a metal", "method": {"name": "r²SCAN", "program": "dft", "known_error": "In our tests on 21 metals, its reflectance near 633 nm missed the measured one by 4 percentage points in the median, but by 19 to 28 in copper, TiN and AuAl₂, and in an earlier test by 38 in VN."}, "notes": ["The spectrum is that of independent particles, without local fields or spin–orbit coupling. The free electrons' damping isn't calculated, but taken as 0.1 eV. The transitions between bands are smeared by 0.1 eV, and their lifetimes, which would smooth peaks and dips, are left out.", "A reflectance is a flat surface's at normal incidence, and the colour is that of its mirror reflection in daylight. They and ε are means over polarisations. The film is free-standing and has that mean ε, and the sunlight is AM1.5G. The sphere is far smaller than the wavelength, and a value for a range is a mean over photon energy.", "r²SCAN puts the filled d bands of Cu too high, so any transitions from them begin too low, in a true metal by some tenths of an eV. r²SCAN misplaces the f levels of La, so the transitions from or to them are unreliable.", "The lowest plasmon is taken as the first energy at which ε₁ rises through zero with an ε₂ under 2, or under 5 if that zero is sharp. The strongest peak of energy loss can lie far higher. Over 8 eV ε₁ often grazes zero, so the plasmon can be many eV wide, and another zero could have counted. Its energy hasn't been tested against measurement."], "structure": {"cell": {"a": 4.147, "c": 12.248}, "sites": [["La", "2a", 0, 0, 0], ["Mg", "4d", 0, 0.5, 0.25], ["Cu", "4e", 0, 0, 0.3987]], "relaxed_in": "r²SCAN", "starting_structure": "a calculated one from the Alexandria database"}, "values": {"unscreened_plasma_energy_of_free_electrons_eV": 5.4, "least_unscreened_plasma_energy_over_polarisations_eV": 5.35, "polarisation_of_plasmon_and_onset": "none, as they are those of the mean ε", "lowest_plasmon_eV": 11.11, "interband_onset_eV": null, "reflectance_percent": {"450 nm": 51, "550 nm": 69, "633 nm": 70, "650 nm": 70}, "permittivity_at_633_nm": {"ε1": -13, "ε2": 14}, "interband_ε2": {"0.5 eV": 92, "0.75 eV": 44, "1 eV": 26, "1.25 eV": 20, "1.5 eV": 14, "2 eV": 13, "3 eV": 7.7, "5 eV": 4.4}, "plasmonic_quality_−ε1/ε2_at_633_nm": 0.91, "colour_CIELAB": {"L*": 86, "a*": -4, "b*": 14, "C*": 15}, "sunlight_absorbed_by_an_opaque_piece_percent": 29, "daylight_through_a_10_nm_film_percent": 35, "width_of_hyperbolic_range_eV": 0.0, "absorption_of_a_small_sphere_in_water_um2_per_um3": {"400 to 700 nm": 26, "700 to 1350 nm": 4.8}, "mean_interband_ε2_from_800_to_2500_nm": 34}, "ground_state": {"method": "r²SCAN", "program": "dft", "energy_above_hull_meV_per_atom": 35, "magnetic_order": "none"}, "notes_on_the_results": {"notes": ["The free electrons' plasma energy is 5.40 eV (5.4 across c and 5.3 along c). With the transitions between bands, the lowest plasmon lies at 11.11 eV, where the mean ε₁ rises through zero and ε₂, with the free electrons' part, is 0.55.", "The mean ε₂ of the transitions between bands is already over 1 at 0.3 eV, the lowest energy that is looked at, so no onset is given. A clear window, in which it stays under 1 just above the plasmon, is looked for only where the plasmon lies under 5 eV.", "The absorption of a small sphere of it in water has no strong, clear peak between 0.5 and 5 eV, but rises to 121 μm² per μm³ by 5 eV. The sphere's plasmon needs ε₁ near −3.5 and a small ε₂.", "The remaining notes are on the crystal's structure and ground state.", "Another structure of this formula, one from Alexandria in space group C2/m, lies 23 meV per atom below the crystal."]}, "run_times": {"this_property": ["r²SCAN single point with independent-particle optics (5 atoms, 576 k-points, 80 bands, k·p interpolation between the k-points): 41 s on 4 vCPUs (AMD EPYC)."]}}